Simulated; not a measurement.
{"formula": "Ag3TaS4", "space_group": "P-43m", "property": "self-trapping of a carrier as a small polaron", "of": {"carrier": "hole"}, "method": {"name": "r²SCAN+rVV10 supercell at one k-point, searched from several distortions in PBEsol, with the carrier's self-interaction avoided by taking its energy from an orbital of the distorted, neutral cell and its forces from a run with a twentieth of it", "program": "VASP 6.6.1, with our DFT code for the permittivities", "known_error": "In 34 cases in oxides and halides, of which only three were free holes, it agreed with measurement on whether a carrier traps itself."}, "notes": ["A starting distortion around a single atom was calculated for S and Ag, and for no other element.", "The values leave out spin–orbit coupling.", "The remaining notes are on the crystal's structure and ground state.", "r²SCAN+rVV10 puts Cu's and Ag's filled d levels too high, so such a compound's gap is typically 0.6 to 1.1 eV too narrow, and can close."], "structure": {"cell": {"a": 6.015}, "sites": [["Ag", "3c", 0, 0.5, 0.5], ["Ta", "1b", 0.5, 0.5, 0.5], ["S", "4e", 0.2762, 0.2762, 0.2762]], "relaxed_in": "r²SCAN+rVV10", "starting_structure": "a calculated one, made by putting other elements into a structure from the Materials Project or the Crystallography Open Database and relaxing it with the learned potential PET-OMat"}, "values": {"trapping_energy_eV": 0.0}, "ground_state": {"method": "r²SCAN+rVV10", "program": "our DFT code", "energy_above_hull_meV_per_atom": 34, "magnetic_order": "none"}, "notes_on_the_results": {"notes": ["The supercell has 48 atoms, and its images lie 10.4 Å apart. In that cell, at one mean-value k-point, away from Γ, VASP relaxed three starting distortions with PBEsol, in which none bound the hole, and then the likeliest of them with r²SCAN+rVV10. In r²SCAN+rVV10, at that k-point, the undistorted cell's highest filled orbital is 51% on S and 49% on Ag, counting only what lies within spheres about the atoms.", "No self-trapped hole was found. From the likeliest starting structure it spread too far to count as localised in both functionals, even when the forces that it exerts on the atoms were artificially increased. So the trapping energy is given as 0. A large polaron, wider than the cell, isn't ruled out."]}, "run_times": {"this_property": ["Our DFT code, r²SCAN single point, 2 runs (8 atoms): 7 s (54 k-points) and 8 s (256 k-points) on 4 vCPUs (AMD EPYC).", "Our DFT code, r²SCAN single point with band energies, 3 runs (8 atoms, 54 k-points): from 7 s (bands at 6 k-points) to 11 s (bands at 4 k-points) on 4 vCPUs, summing to 26 s.", "Our DFT code, r²SCAN DFPT Γ-point phonons, permittivity and Born charges with their ground state (8 atoms, 5×5×5 k-mesh, further k-points of its own for the field's response): 24 s on 16 vCPUs (AMD EPYC).", "pydefect, finite-size charge corrections: 3 s on 4 vCPUs (AMD EPYC)."]}}